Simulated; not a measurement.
{"formula": "SrMgP2O7", "space_group": "P2_1/c", "property": "Seebeck coefficient against doping and temperature", "of": {"carriers": "holes"}, "method": {"name": "Boltzmann equation at a constant relaxation time, on HSE06's bands with spin–orbit coupling, as our own script fitted them to its levels and r²SCAN's", "program": "The DFT code and BoltzTraP2 26.3.1", "known_error": "In our only tests with gaps over 1 eV in r²SCAN, on three oxides and TiCoSb, whose gaps reach 2.2 eV, it fell short of all 14 measured coefficients, typically by a third. Our checks add no k-points between the lines that a note describes, so a value can occasionally be off by several times what they show, above all where many bands cross near an edge, as in a supercell."}, "notes": ["Each mass is that of one parabolic band with as many holes and the same conductivity or Seebeck coefficient.", "The values without an axis are for grains of all orientations side by side. In so low a symmetry the axes are the conductivity's principal ones, which are found anew at each doping and temperature.", "While one sign of carrier conducts, the coefficient depends on how the relaxation time changes with energy, and not on its length. The second set of values has scattering in proportion to the density of states, which in doped crystals missed measurements by more, nearly always falling short, and sometimes had the wrong sign.", "The highest power factor is sought among the dopings of 10¹⁷ to 10²¹ per cm³ that give the coefficient the carriers' own sign, and leave the Fermi level within 0.5 eV of the gap.", "Doping only moves the Fermi level in the static crystal's bands, which is crude at 10²¹ per cm³. Phonon drag and polarons are left out, and whether the crystal can be so doped or so heated isn't calculated.", "The remaining notes are on the crystal's structure and ground state.", "The gap in r²SCAN is typically 20 to 30% too narrow, by our tests."], "caution": "Some of these results are doubtful; see the notes after them.", "values": {"net_doping_per_cm3": [1e+18, 1e+19, 1e+20, 1e+21], "seebeck_coefficient_microvolt_per_K": {"300 K": [767, 569, 371, 174], "600 K": [814, 616, 417, 217], "900 K": [843, 644, 446, 246]}, "seebeck_coefficient_with_scattering_by_density_of_states_microvolt_per_K": {"300 K": [739, 540, 343, 150], "600 K": [794, 596, 397, 198], "900 K": [828, 629, 431, 232]}, "seebeck_coefficient_by_axis_microvolt_per_K": {"best conducting": {"300 K": [774, 576, 377, 176], "600 K": [810, 611, 413, 211], "900 K": [null, null, null, null]}, "second": {"300 K": [742, 544, 346, 154], "600 K": [805, 606, 408, 211], "900 K": [null, null, null, null]}, "third": {"300 K": [null, null, null, null], "600 K": [null, null, null, null], "900 K": [null, null, null, null]}}, "conductivity_over_relaxation_time_1e18_per_ohm_m_s": {"300 K": [0.0033, 0.033, 0.32, 3.0], "600 K": [0.0022, 0.022, 0.22, null], "900 K": [null, null, null, null]}, "conductivity_over_relaxation_time_by_axis_1e18_per_ohm_m_s": {"best conducting": {"300 K": [0.0059, 0.059, 0.59, 5.6], "600 K": [0.004, 0.04, 0.4, 3.7], "900 K": [null, null, null, null]}, "second": {"300 K": [0.0032, 0.031, 0.31, 2.6], "600 K": [0.0019, 0.019, 0.18, 1.7], "900 K": [null, null, null, null]}, "third": {"300 K": [null, null, null, null], "600 K": [null, null, null, null], "900 K": [null, null, null, null]}}, "fermi_level_below_the_valence_band_top_eV": {"300 K": [-0.18, -0.12, -0.06, 0.01], "600 K": [-0.4, -0.28, -0.16, -0.04], "900 K": [-0.65, -0.47, -0.29, -0.11]}, "conductivity_mass_in_electron_masses": {"300 K": [8.6, 8.7, 8.7, 9.3], "600 K": [13, 13, 13, null], "900 K": [null, null, null, null]}, "seebeck_mass_in_electron_masses": {"300 K": [8.3, 8.3, 8.3, 7.6], "600 K": [6.0, 6.0, 5.9, 5.6], "900 K": [5.0, 5.0, 5.0, 4.7]}, "highest_power_factor_over_relaxation_time_1e10_W_per_m_K2_s": {"300 K": 9.2, "600 K": null, "900 K": null}, "doping_at_that_power_factor_per_cm3": {"300 K": 9e+20, "600 K": null, "900 K": null}, "seebeck_coefficient_at_that_power_factor_microvolt_per_K": {"300 K": 180, "600 K": null, "900 K": null}, "gap_of_these_bands_eV": 7.39}, "structure": {"cell": {"a": 5.312, "b": 8.291, "c": 13.748, "beta": 112.15}, "sites": [["Sr", "4e", 0.0077, 0.1609, 0.2213], ["Mg", "4e", 0.2854, 0.6493, 0.6089], ["P", "4e", 0.3355, 0.2, 0.02], ["P", "4e", 0.4218, 0.0352, 0.6672], ["O", "4e", 0.1081, 0.1892, 0.9123], ["O", "4e", 0.203, 0.0635, 0.7109], ["O", "4e", 0.2748, 0.0966, 0.1007], ["O", "4e", 0.312, 0.6165, 0.7642], ["O", "4e", 0.3239, 0.1143, 0.5526], ["O", "4e", 0.3797, 0.668, 0.4773], ["O", "4e", 0.4734, 0.6409, 0.1534]], "relaxed_in": "r²SCAN", "starting_structure": "a measured one from the Crystallography Open Database"}, "ground_state": {"method": "r²SCAN", "program": "dft", "energy_above_hull_meV_per_atom": 0, "magnetic_order": "none"}, "notes_on_the_results": {"notes": ["The holes are so heavy that they may hop rather than move in bands, which the calculation assumes.", "The bands are r²SCAN's, corrected by a fit to HSE06's own levels at 34 k-points. Near the edges the fit misses a point that is left out of it by about 1 meV, on average.", "The bands have a gap of 7.39 eV, against a gap of 6.26 eV in r²SCAN with spin–orbit coupling.", "The sums count the calculated bands' states within 1.2 eV of the band edges, with BoltzTraP2's limit on the Fermi function's argument (fd._FD_XMAX) set to 60. For the second set, our script finds the mean squared velocity at each energy in bins of 0.005 meV, on up to eight randomly shifted k-meshes.", "BoltzTraP2 interpolated the bands from 1,023 k-points that symmetry leaves distinct, and misses further points near the edges by about 1 meV. The crystal's lattice planes lie up to 12.7 Å apart, so each k-point near a band edge was put on a line of 16 across the zone, at right angles to those planes. As a check, the sums were repeated with lines of half as many, and with a Fourier series that is smoother from one line to the next, each time with other random shifts. That changes the given tables of Seebeck coefficients and conductivities by 5% or less, with a coefficient's size taken as at least 86 μV/K and at most 500. Any that it changes by over 5%, or doesn't give, is null, as is an axis's coefficient wherever its conductivity is. So is any mass or power factor that rests on one, or itself changes by over 10%, or whose best doping isn't settled."]}, "run_times": {"this_property": ["r²SCAN+SOC single point with band energies, 5 runs (44 atoms, 24 k-points): from 29 s (bands at 4 k-points) to 1.8 min (bands at 46 k-points) on 16 vCPUs (AMD EPYC), summing to 5.4 min.", "Gaussian-process model of a hybrid's correction to the bands, 3 runs: 1 to 2 s each on 4 vCPUs, summing to 4 s.", "HSE06+SOC single point with band energies, 5 runs (44 atoms, 6 k-points, bands at 6 k-points, light settings): 99 s to 2.1 min each on 32 vCPUs (AMD EPYC), summing to 9.4 min.", "r²SCAN+SOC single point with band energies, 17 runs (44 atoms, 24 k-points): from 93 s (bands at 54 k-points) to 9.2 min (bands at 53 k-points) on 16 vCPUs (Intel Xeon), summing to 73 min.", "BoltzTraP2, band interpolation and Boltzmann transport, 3 runs (44 atoms, 26 bands): from 38 s (515 irreducible k-points) to 58 s (1,023 irreducible k-points) on 4 vCPUs (AMD EPYC), summing to 2.4 min.", "Together these used 26 vCPU-hours."]}}